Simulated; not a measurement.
{"formula": "Sc5Se7", "space_group": "C2/m", "property": "relaxed structure and formation energy", "method": {"name": "r²SCAN", "program": "dft", "known_error": "On compounds other than oxides and halides in our tests, it missed measured formation enthalpies by 0.06 eV per atom and volumes by 1.6% on average. Its competing phases and elements may have used any of our builds. Put on one zero, their energies agreed within 0.13 meV per atom in nine of ten, but about one magnetic run in fifty ended in another state."}, "notes": ["A learned potential took the relaxation's first steps, and DFT finished it. No distortion of lower symmetry was looked for, except any that an order of spins or orbitals brings, so the crystal may be unstable against one.", "The hull is built from a list of measured and predicted phases of these elements, in the same method. Most of those were relaxed by a learned potential and then loosely by DFT, which in a few left the potential's cell as it was.", "In our tests the cohesive energies of 22 transition metals missed by 0.4 eV per atom on average, and a compound carries its elements' errors in proportion.", "The states at the Fermi level are averaged over about 0.1 eV.", "A label such as Sc1 counts that element's sites, in the structure's order.", "The formation energy is relative to hcp Sc (ferromagnetic in r²SCAN, unlike the real metal; the moments lower that metal by about 40 meV per Sc atom) and trigonal Se.", "Our list of phases has no other structure of this formula, so none was compared."], "structure": {"cell": {"a": 12.623, "b": 3.744, "c": 11.638, "beta": 104.1}, "sites": [["Sc", "2a", 0, 0, 0], ["Sc", "4i", 0.1131, 0, 0.4231], ["Sc", "4i", 0.3001, 0, 0.1843], ["Se", "2d", 0, 0.5, 0.5], ["Se", "4i", 0.0391, 0, 0.7853], ["Se", "4i", 0.2586, 0, 0.6456], ["Se", "4i", 0.3417, 0, 0.9498]], "relaxed_in": "r²SCAN", "before_relaxation": {"source": "a calculated one from the Alexandria database", "space_group": "C2/m", "cell": {"a": 12.645, "b": 3.753, "c": 11.673, "beta": 104}, "sites": [["Sc", "2a", 0, 0, 0], ["Sc", "4i", 0.114, 0, 0.4233], ["Sc", "4i", 0.3001, 0, 0.1851], ["Se", "2d", 0, 0.5, 0.5], ["Se", "4i", 0.0387, 0, 0.785], ["Se", "4i", 0.258, 0, 0.6466], ["Se", "4i", 0.341, 0, 0.9505]]}}, "values": {"formation_energy_eV_per_atom": -1.9, "energy_above_hull_meV_per_atom": 67, "cohesive_energy_eV_per_atom": 5.05, "band_gap_eV": 0.0, "states_at_fermi_level_per_eV_per_atom": 0.23, "unenhanced_sommerfeld_coefficient_mJ_per_K2_per_mol_of_atoms": 0.55, "density_g_per_cm3": 4.84, "volume_Å3_per_atom": 22.22, "magnetic_order": "none", "dimensions_of_bonding": 3, "is_polar": false, "nearest_neighbours_Å": {"Sc–Se": 2.64}, "neighbours": {"Sc1 and Sc2": "6 Se at 2.64 to 2.79 Å [ScSe₆ octahedron, angles 85 to 95°]", "Sc3": "7 Se at 2.72 to 2.95 Å", "Se1": "4 Sc at 2.64 Å", "Se2": "4 Sc (1 at 2.66, 1 at 2.70 and 2 at 2.72 Å)", "Se3": "5 Sc (2 at 2.72, 1 at 2.79 and 2 at 2.95 Å)", "Se4": "5 Sc (2 at 2.70, 2 at 2.79 and 1 at 2.90 Å)"}, "shortest_distances_of_other_pairs_Å": {"Sc–Sc": 3.72}, "lowest_mixture_of_other_formulas": [{"formula": "Sc3Se4", "space_group": "C2/m", "share_of_atoms": 0.583, "formation_energy_eV_per_atom": -1.966, "structure_is_by_analogy": true}, {"formula": "Sc2Se3", "space_group": "Fddd", "share_of_atoms": 0.417, "formation_energy_eV_per_atom": -1.97, "structure_is_from": "the Materials Project"}], "energy_above_that_mixture_meV_per_atom": 67}, "notes_on_the_results": {"notes": ["Through its 6 Se, Sc1 shares edges with 8 Sc, and corners with 6 Sc (Sc–Se–Sc 126 to 158°). Through its 6 Se, Sc2 shares edges with 6 Sc, and corners with 9 Sc (Sc–Se–Sc 114 to 180°). Through its 7 Se, Sc3 shares faces with 2 Sc, edges with 6 Sc, and corners with 8 Sc.", "The relaxed crystal is itself among the listed phases, one from Alexandria.", "No lower state came from starting with parallel spins."]}, "run_times": {"relaxation_and_ground_state": ["The learned potential PET-MAD, first guess at the structure, which DFT may not use (12 atoms): 13 s on 4 vCPUs (AMD EPYC).", "r²SCAN single point, 2 runs (12 atoms): 13 s (120 k-points, light settings) and 17 s (36 k-points, spin-polarised) on 4 vCPUs (AMD EPYC).", "r²SCAN single point, 3 runs (12 atoms): from 8 s (120 k-points, spin-polarised, light settings) to 13 s (400 k-points) on 16 vCPUs (AMD EPYC), summing to 32 s.", "r²SCAN relaxation (12 atoms, 150 k-points, 5 steps): 14 s on 16 vCPUs (AMD EPYC).", "r²SCAN single point with band energies (12 atoms, 192 k-points, bands at 262 k-points): 22 s on 16 vCPUs (AMD EPYC).", "Together these used 21 vCPU-minutes."]}}